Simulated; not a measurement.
{"subject": "Segregation of Cl to the coincidence interface of Mo(110) with TiN(001)", "series": ["Guests at the coincidence interface of Mo(110) with TiN(001), in which the guest changes", "Cl at the interfaces of Mo (bcc), in which the other material or the faces that meet changes"], "method": "Plane-wave PAW r²SCAN, at a cutoff of 510 eV, with no spin–orbit coupling, zero-point energy or entropy. The periodic cell has 150 sites and one guest for every 0.84 nm² of the interface, 8.2 Å from its images. Its size is fixed, and its second interface, whose atoms are held, is 13.4 Å away across the Mo. The learned potential PET-MAD proposed forms at the interface from 70 starts. r²SCAN relaxed 7 of those forms, mostly the likeliest to be lowest. The perfect crystal, in a cell of 128 sites, was searched likewise. The starts had the guest both on sites and in holes, and an atom that it replaces goes to the perfect crystal. A guest beside a vacancy wasn't tried, and a large one may lie lower there. Nor was it tried on the sites of the TiN or inside that, where it may lie lower. Relaxations ran to 0.015 eV/Å, looser than the program's default, on 5 k-points with a Gaussian smearing of 0.25 eV. Each energy is a single point on 30 k-points, at a smearing of 0.15 eV, with a search for lower electronic states, extrapolated to no smearing. In those the program solves a few k-points and interpolates to the rest, which isn't its default, and the search's trials take a coarser mesh. The other cells' meshes are about as dense. The other methods are such single points on r²SCAN's lowest structures, scaled to their own volume of Mo: PBEsol (480 eV, lengths × 0.9932) and RPBE (480 eV, lengths × 1.008). Neighbours are an element's atoms up to 1.25 times as far as its nearest. A segregation energy is a form's energy less that of the guest's lowest form in the perfect crystal, so a negative one means that the interface binds it. Whether the guest would dissolve or precipitate isn't tested.", "known_errors": "In our tests on 6 cases at interfaces, twice the area moved the lowest segregation energy by 0.04 eV on average (8% of the mean size, and at most 0.11 eV), and the change in the work of separation by 0.07 eV on average (8% of the mean size, and at most 0.18 eV). Harder searches on other potentials found a form over 0.05 eV lower, in the bulk or at the interface, in none of 20 random cases, and on the faces in 4 of 20. None of those tests had a compound wire or SiO2. ", "lab_check": "Too few measurements could be compared to pass or fail our segregation energies at interfaces. Against the only one, a loosely measured enthalpy at Al's interface with Al₂O₃, r²SCAN bound the guest too weakly, by 57% of the measured size.", "clean_interface": {"method": "r²SCAN", "surface_cells_of_wire_and_partner": [12, 10], "angle_between_their_shortest_lattice_vectors_deg": 26.2, "wire_strain_percent": 0, "partner_principal_strains_percent": [-1.9, -4.1], "wire_thickness_A": 13.4, "partner_thickness_A": 8.8, "wire_atoms_in_a_full_layer": 12, "wire_atoms_added_at_the_interface": -2, "wires_outer_layers": [{"atoms": 10, "spacing_from_the_partners_first_layer_A": 2.15}], "pairs_across_the_interface": {"Mo-N": {"shortest_A": 2.19, "within_2.7_A": {"pairs_per_nm2": 11.9, "mean_A": 2.21}}, "Mo-Ti": {"shortest_A": 2.7, "within_3.77_A": {"pairs_per_nm2": 47.5, "mean_A": 2.96}}}, "parted_face": "The faces keep the interface's own arrangement or number of atoms, so they aren't both perfect.", "work_of_adhesion_against_a_perfect_face_J_m2": 2.2, "work_of_parting_one_layer_within_the_wire_J_m2": 5.0, "found_by": "learned potentials' searches over translations and the number of the wire's atoms, with the lowest forms relaxed in r²SCAN. The orientation and termination were chosen, and the interface was kept sharp."}, "in_the_perfect_crystal": [{"form": "in place of Mo", "r²SCAN": {"site_without_the_guest": {"neighbours": "14 Mo at a mean 2.91 Å", "Voronoi_volume_A3": 15.6}, "guest_off_that_site_A": 0.47, "guest_to_neighbours_A": {"Mo": [2.49, 2.49, 2.49, 2.49, 2.77, 3.04, 3.05, 3.05, 3.05]}, "guest_Voronoi_volume_A3": 15.7, "largest_move_of_the_host_A": 0.09, "guest_Bader_charge_e": -0.8}}], "at_the_interface": [{"form": "in place of Mo, 1.1 Å from the plane", "such_places_per_nm2": 2.37, "r²SCAN": {"site_without_the_guest": {"neighbours": "1 N at a mean 2.19 Å, 7 Mo at a mean 2.89 Å and 4 Ti at a mean 2.94 Å", "Voronoi_volume_A3": 16.6}, "guest_off_that_site_A": 0.55, "guest_to_neighbours_A": {"Mo": [2.37, 2.46, 2.47], "N": [2.78], "Ti": [3.2, 3.32, 3.48, 3.52]}, "guest_Voronoi_volume_A3": 19.0, "largest_move_of_the_host_A": 0.31, "guest_Bader_charge_e": -0.74, "segregation_energy_eV": -2.85}}, {"form": "in place of Mo, 1.1 Å from the plane (the roomiest site)", "such_places_per_nm2": 2.37, "r²SCAN": {"site_without_the_guest": {"Voronoi_volume_A3": 17.2}, "guest_off_that_site_A": 0.57, "guest_to_neighbours_A": {"Mo": [2.37, 2.45, 2.47], "N": [2.78], "Ti": [3.14, 3.27, 3.44, 3.66]}, "guest_Voronoi_volume_A3": 19.3, "largest_move_of_the_host_A": 0.38, "guest_Bader_charge_e": -0.74, "segregation_energy_eV": -2.69}}, {"form": "interstitial, 1.5 Å from the plane", "such_places_per_nm2": 1.19, "r²SCAN": {"nearest_site_of_the_clean_cell_A": 2.11, "guest_to_neighbours_A": {"Mo": [2.38, 2.38, 2.45, 2.45, 2.56, 2.56, 2.96, 2.96], "Ti": [2.6], "N": [3.24, 3.25, 3.33, 3.33]}, "guest_Voronoi_volume_A3": 13.3, "largest_move_of_the_host_A": 0.28, "guest_Bader_charge_e": -1.05, "segregation_energy_eV": -2.51}}, {"form": "interstitial, 1.4 Å from the plane", "such_places_per_nm2": 2.37, "r²SCAN": {"nearest_site_of_the_clean_cell_A": 1.97, "guest_to_neighbours_A": {"Mo": [2.36, 2.39, 2.41, 2.58, 2.59, 2.81, 2.85], "Ti": [2.56], "N": [3.05, 3.16, 3.24, 3.31]}, "guest_Voronoi_volume_A3": 13.9, "largest_move_of_the_host_A": 0.5, "guest_Bader_charge_e": -0.97, "segregation_energy_eV": -2.32}}, {"form": "interstitial, 1.3 Å from the plane", "such_places_per_nm2": 1.19, "r²SCAN": {"nearest_site_of_the_clean_cell_A": 1.69, "guest_to_neighbours_A": {"Mo": [2.43, 2.45, 2.48, 2.5, 2.6, 2.7], "Ti": [2.55], "N": [3.09, 3.1, 3.12, 3.23]}, "guest_Voronoi_volume_A3": 14.4, "largest_move_of_the_host_A": 0.78, "guest_Bader_charge_e": -0.93, "segregation_energy_eV": -2.28}}, {"form": "interstitial, 1.3 Å from the plane", "such_places_per_nm2": 2.37, "r²SCAN": {"nearest_site_of_the_clean_cell_A": 1.61, "guest_to_neighbours_A": {"Mo": [2.41, 2.44, 2.48, 2.61, 2.65, 2.66], "Ti": [2.56], "N": [2.99, 3.01, 3.23, 3.29]}, "guest_Voronoi_volume_A3": 14.5, "largest_move_of_the_host_A": 0.91, "guest_Bader_charge_e": -0.91, "segregation_energy_eV": -2.09}}], "lowest_form": {"segregation_energy_eV": {"r²SCAN": -2.85, "PBEsol": -2.43, "RPBE": -2.69}, "agreement": "The methods agree on the sign. In r²SCAN, PBEsol and RPBE the interface binds the guest. They span 0.42 eV, or 15% of the largest."}, "cohesion": {"method": "The cell is parted between its two materials by 13 Å of vacuum, with a dipole correction, and relaxed. The change in the work of separation is the guest's energy on the faces less that in its lowest form at the interface (Rice and Wang's measure), so a positive one strengthens it and a negative one embrittles it. This is ideal brittle parting, with no plasticity, and it matters only as far as the guest gathers there. r²SCAN relaxed 7 of the potential's forms on the faces. Some places that would also draw an added Mo atom out of the perfect crystal aren't counted for an added guest. The two materials stay joined at the cell's second interface.", "lab_check": "This sort missed its lab check, of the sign of a guest's effect on adhesion. With the guest in the lowest form that counted on either face, r²SCAN (in some cases r²SCAN+rVV10) had the right sign in 12 of 13 cases where it lowers a measured adhesion, and in 6 of 11 where it raises one (3 of 11 before we found values on oxides' faces unsound, and stopped counting them). With the guest kept on the wire's face those were 9 of 13 and 9 of 11. Most of the measurements are loose, and a bare face can be far more reactive than a real one.", "doubts": ["Some of these results are doubtful; see the notes after them."], "with_the_guest_on_the_face_of_the_wire": {"form": "added, 1.5 Å beyond the outermost plane of the face of Mo", "r²SCAN": {"guest_to_neighbours_A": {"Mo": [2.46, 2.7, 2.8]}, "largest_move_of_the_host_A": 0.08, "guest_Bader_charge_e": -0.68, "change_in_work_function_eV": 0.03, "segregation_energy_eV": -6.7}, "change_in_work_of_separation_eV_per_guest": {"r²SCAN": -3.84, "PBEsol": -3.59, "RPBE": -3.59}, "at_this_coverage": {"r²SCAN": {"J_m2": -0.73, "percent_of_the_clean_work": -24.6}}, "agreement": "The methods agree on the sign. In r²SCAN, PBEsol and RPBE it lowers the work of separation of the interface. They span 0.25 eV, or 7% of the largest."}, "with_the_guest_on_the_face_of_the_other_material": {"form": "added, 2.4 Å beyond the outermost plane of the face of TiN", "r²SCAN": {"guest_to_neighbours_A": {"Ti": [2.33]}, "largest_move_of_the_host_A": 0.33, "guest_Bader_charge_e": -0.7, "change_in_work_function_eV": 1.19, "segregation_energy_eV": -5.94}, "change_in_work_of_separation_eV_per_guest": {"r²SCAN": -3.08, "PBEsol": -2.59, "RPBE": -2.93}, "at_this_coverage": {"r²SCAN": {"J_m2": -0.59, "percent_of_the_clean_work": -19.7}}, "agreement": "The methods agree on the sign. In r²SCAN, PBEsol and RPBE it lowers the work of this parting, which isn't the easiest. They span 0.49 eV, or 16% of the largest."}, "notes_on_the_results": {"doubts": ["Relaxed again without the guest, the host of the form on the Mo ends in another form, 1.51 eV below the clean parted cell in r²SCAN. The guest's energies there count from that host. If it takes that form only once the guest has gone, they're too high by as much.", "So its faces are metastable, and the value of a guest that disturbs them is unsure by up to about 1.6 eV."]}}, "structure": {"about": "The lowest form at the interface, relaxed in r²SCAN, in Å, from the guest outwards. The interface is normal to z.", "cell": [[8.186, 0.0, 0.0], [1.819, 10.29, 0.0], [0.0, 0.0, 22.202]], "atoms": "Cl 0.00 0.00 0.00; Mo -1.23 0.88 -1.82; Mo -0.22 -1.85 -1.60; Mo 1.62 0.79 -1.68; N -0.21 -0.03 2.77; Mo -2.06 -2.18 0.70; Ti 1.81 -0.03 2.64; Mo 2.19 2.31 0.44; Mo 1.88 -2.65 0.56; Ti -0.27 2.01 2.63; Ti -0.15 -2.08 2.79; Mo -2.74 2.14 0.49; Ti -2.24 -0.03 2.71; Mo 2.58 -1.75 -1.69; N 1.79 2.02 2.58; Mo 0.73 3.43 -1.63; Mo 3.82 -0.38 0.51; N 1.87 -2.09 2.68; Mo -3.00 -1.79 -1.72; Mo 0.69 -0.52 -3.89; N -2.32 2.02 2.63; N -2.20 -2.08 2.80; Mo -0.56 4.07 0.57; Mo -0.35 -4.18 0.62; Mo -2.01 3.39 -1.70; Mo -3.87 0.84 -1.69; Mo -2.03 -0.48 -3.91; Mo -0.23 2.07 -3.91; Mo 0.76 -4.32 -1.72; N 3.87 -0.04 2.70; Ti -0.21 -0.02 4.87; N -0.31 4.07 2.72; N -0.12 -4.17 2.77; Mo -2.04 -4.32 -1.64; Ti 3.82 2.02 2.66; Mo -1.13 -3.07 -3.89; Mo 2.49 2.08 -3.92; Mo 3.42 3.35 -1.74; N 1.84 -0.02 4.81; Ti 1.75 4.08 2.66; N -0.26 2.04 4.75; Mo 3.40 -0.49 -3.92; Mo 1.57 -3.06 -3.91; N -0.16 -2.09 4.88; N -2.26 -0.02 4.81; Ti 1.93 -4.14 2.75; Mo -2.98 2.10 -3.95; Ti -2.35 4.12 2.68; Ti -2.16 -4.16 2.78; Ti 1.79 2.03 4.77; Ti -4.27 -2.07 2.75; Mo -3.95 -3.82 0.63; Ti 1.88 -2.07 4.84; Ti -2.31 2.03 4.77; Ti -2.21 -2.07 4.86; Mo 4.04 4.39 0.53; Ti 3.87 -0.02 4.81; Mo -1.13 4.66 -3.90; N 3.80 4.11 2.72; Mo -1.14 0.78 -6.13; Mo 1.58 4.65 -3.93; Mo -3.85 -3.06 -3.93; Ti -0.30 4.08 4.82; Mo 1.56 0.79 -6.13; Mo -0.25 -1.78 -6.13; Ti -0.12 -4.16 4.86; N 3.84 2.03 4.80; N -4.19 -4.13 2.80; N 1.75 4.08 4.80; N 1.93 -4.13 4.88; Mo -4.79 -4.39 -1.73; N -2.35 4.09 4.84; N -2.16 -4.14 4.89; N -4.26 -2.08 4.88; Mo 2.49 -1.79 -6.13; N -0.20 -0.01 6.99; Mo 0.67 3.37 -6.15; Mo -2.96 -1.79 -6.13; Ti -0.25 2.04 6.95; Ti 1.85 0.00 7.02; Mo -3.86 0.78 -6.13; Mo -2.03 3.35 -6.15; Ti -2.26 0.00 6.97; Ti -0.15 -2.07 7.03; Ti 3.80 4.09 4.84; N 1.80 2.04 6.95; Mo 4.33 4.65 -3.94; Mo 0.66 -4.36 -6.13; N 1.89 -2.07 7.04; N -2.30 2.04 6.96; N -2.21 -2.07 7.02; Ti -4.20 -4.14 4.89; Mo 3.38 3.36 -6.14; Mo -2.05 -4.36 -6.14; N 3.88 -0.01 7.00; N -0.30 4.10 6.97; N -0.11 -4.13 7.01; Ti 3.84 2.04 7.00; Ti 1.76 4.09 6.97; Ti 1.94 -4.14 7.03; Mo 0.67 -0.54 -8.38; Ti -2.17 -4.14 7.05; Ti -2.35 4.09 7.03; Ti -4.26 -2.06 7.02; Mo -2.03 -0.51 -8.39; Mo -0.24 2.06 -8.43; Mo -4.79 -4.36 -6.12; Mo 2.48 2.02 -8.33; N 3.80 4.09 7.00; Mo 3.39 -0.49 -8.32; Mo -1.15 -3.08 -8.40; Mo 1.54 -3.08 -8.34; Mo -2.96 2.10 -8.33; Ti -0.19 0.04 9.09; N -4.21 -4.13 7.05; N -0.25 2.05 8.97; N -2.25 -0.01 9.03; N 1.82 0.04 9.19; N -0.17 -2.04 9.22; Ti 1.83 2.11 9.14; Ti 1.85 -2.10 9.20; Ti -2.18 -2.04 9.14; Ti -2.33 1.99 9.14; Mo -1.16 4.66 -8.38; Mo -3.85 -3.09 -8.34; Mo 1.54 4.64 -8.39; Ti -0.30 4.06 9.09; Ti 3.85 -0.06 9.24; Ti -0.14 -4.15 9.14; N 1.75 4.11 9.03; N 3.84 2.05 9.14; N 1.93 -4.13 9.22; N -2.32 4.06 9.19; N -2.15 -4.15 9.22; N -4.25 -2.06 9.22; Mo 4.31 4.61 -8.32; Mo -1.18 0.77 -10.51; Mo 1.54 0.65 -10.67; Ti 3.83 4.16 9.24; Mo 2.54 -1.80 -10.42; Ti -4.16 -4.09 9.20; Mo -0.24 -1.87 -10.78; Mo 0.69 3.33 -10.51; Mo -3.05 -1.80 -10.49; Mo -3.84 0.84 -10.46; Mo 0.73 -4.39 -10.49; Mo -2.04 3.45 -10.67; Mo 3.34 3.26 -10.46; Mo -2.07 -4.32 -10.78; Mo -4.86 -4.39 -10.42"}, "run_times": ["relaxations with the learned potential PET-MAD, which propose the guest's sites, 3 runs (128 to 150 atoms): 167 to 338 s each on 16 vCPUs (AMD EPYC).", "r²SCAN relaxation, 16 runs (128 to 151 atoms): 151 to 1,234 s each on 8 vCPUs (AMD EPYC, Intel Xeon).", "r²SCAN single point, with a search for lower electronic states, in the DFT code, 14 runs (128 to 151 atoms): 35 to 85 s each on one H200.", "PBEsol stresses of the perfect crystal, for its lattice, in the DFT code (1 atoms): 5 s on 16 vCPUs (AMD EPYC).", "PBEsol single point, with a search for lower electronic states, in the DFT code (128 atoms): 30 s on one H100.", "PBEsol single point, with a search for lower electronic states, in the DFT code (128 atoms): 269 s on 16 vCPUs (AMD EPYC).", "RPBE stresses of the perfect crystal, for its lattice, in the DFT code (1 atoms): 4 s on 16 vCPUs (AMD EPYC).", "RPBE single point, with a search for lower electronic states, in the DFT code (128 atoms): 21 s on one H100.", "RPBE single point, with a search for lower electronic states, in the DFT code (128 atoms): 164 s on 16 vCPUs (AMD EPYC).", "r²SCAN single point, with a search for lower electronic states, in the DFT code (150 atoms): 787 s on 16 vCPUs (AMD EPYC).", "PBEsol single point, with a search for lower electronic states, in the DFT code, 8 runs (150 to 151 atoms): 24 to 35 s each on one H200.", "RPBE single point, with a search for lower electronic states, in the DFT code, 8 runs (150 to 151 atoms): 24 to 41 s each on one H200.", "r²SCAN relaxation, 14 runs (150 to 151 atoms): 16 to 37 s each on one H200."]}